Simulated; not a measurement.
{"formula": "Y2Pd3Au4", "space_group": "C2/m", "property": "electric field gradients and quadrupole couplings", "method": {"name": "r²SCAN", "program": "our DFT code", "known_error": "These runs use's own PAW data, which differ from the ground state's."}, "notes": ["The gradients are for atoms at rest. Vzz is the tensor's principal value of largest size. A coupling is the size of eQVzz/h, for the isotope's tabulated quadrupole moment Q (Stone, IAEA, INDC(NDS)-0833, 2021). A site's number counts its element's sites in the structure's order.", "Spin–orbit coupling is left out, which can move the gradients at and beside Au. In our tests it moved some heavy elements' by next to nothing, and Bi's in Bi₂Se₃ by over half."], "caution": "Some of these results are doubtful; see the notes after them.", "structure": {"cell": {"a": 9.602, "b": 4.225, "c": 8.776, "beta": 111.71}, "sites": [["Y", "4i", 0.3259, 0, 0.7673], ["Pd", "2a", 0, 0, 0], ["Pd", "4i", 0.341, 0, 0.4456], ["Au", "4i", 0.0102, 0, 0.3394], ["Au", "4i", 0.3358, 0, 0.1121]], "relaxed_in": "r²SCAN", "starting_structure": "a calculated one from the Alexandria database"}, "values": {"sites": {"Y": {"Vzz_1e21_V_per_m2": 2.06, "asymmetry": 0.44}, "Pd1": {"Vzz_1e21_V_per_m2": -11.1, "asymmetry": 0.2, "isotope": "105Pd", "quadrupole_coupling_size_MHz": 177, "highest_NQR_line_MHz": 52.8}, "Pd2": {"Vzz_1e21_V_per_m2": 4.77, "asymmetry": 0.94, "isotope": "105Pd", "quadrupole_coupling_size_MHz": 76.1, "highest_NQR_line_MHz": 20.3}, "Au1": {"Vzz_1e21_V_per_m2": -5.33, "asymmetry": 0.47, "Vzz_axis": "at 50° to its shortest bond (to Pd)", "isotope": "197Au", "quadrupole_coupling_size_MHz": 70.5, "highest_NQR_line_MHz": 36.5}, "Au2": {"Vzz_1e21_V_per_m2": 8.68, "asymmetry": 0.07, "Vzz_axis": "at 39° to its shortest bond (to Pd)", "isotope": "197Au", "quadrupole_coupling_size_MHz": 115, "highest_NQR_line_MHz": 57.4}}}, "ground_state": {"method": "r²SCAN", "program": "our DFT code", "energy_above_hull_meV_per_atom": 42, "magnetic_order": "none"}, "notes_on_the_results": {"notes": ["By Löwdin's projections in our DFT code, Au1's d orbitals hold 9.67 electrons, and dxy + dx²−y² − (dxz + dyz)/2 − dz² is −0.01, with z along the axis of Vzz; Au2's d orbitals hold 9.66 electrons, and dxy + dx²−y² − (dxz + dyz)/2 − dz² is +0.01, with z along the axis of Vzz. These counts move charge from anions to cations, so they compare only between sites with like neighbours, and to about 0.03 electron. A positive imbalance makes Vzz more positive, but uneven p orbitals, which aren't counted, often outweigh it.", "The gradient at Pd1 and Pd2 is what is left of large parts that cancel. In our repeats of gradients over 0.3 × 10²¹ V/m² that passed our other checks, our DFT code's and VASP's sizes differed by over a quarter at 3 of 36 sites of Pd.", "The gradient at Au1 and Au2 is less sure than the known error says. Those of linear gold(I) were 11 to 38% too small, and those of square-planar gold(III) up to 1.9 mm/s off, most of all where the measured one is near zero.", "At Y, Pd1 and Pd2, a coarser mesh of k-points may change the gradient by up to a quarter, or by 0.04 × 10²¹ V/m² where it is small.", "Where the asymmetry is near 1, Vzz's sign and axis say little."]}, "run_times": {"this_property": ["Our DFT code, r²SCAN single point with electric field gradients (9 atoms, 2,560 k-points): 87 s on 16 vCPUs (Intel Xeon).", "Our DFT code, r²SCAN single point with electric field gradients on a coarser k-mesh as a check (9 atoms, 1,152 k-points): 1.8 min on 4 vCPUs (Intel Xeon).", "Our DFT code, r²SCAN single point (9 atoms, 576 k-points): 18 s on 16 vCPUs (AMD EPYC).", "Together these used 35 vCPU-minutes."]}}